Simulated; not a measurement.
{"material": "amorphous SiO₂/largely crystalline HfO₂ with an oxide layer of 50% Pa and 50% Ta, at 3.6×10¹⁴ cations/cm²", "family": "thinner and thicker dipole layers between amorphous silica and largely crystalline hafnia", "design": {"dopant": "Ta", "codopant": "Pa", "share": 50, "cations": 4}, "added_cations_1e14_per_cm2": {"Pa": 1.81, "Ta": 1.81}, "method": "Learned potentials made this structure. NEP89 quenched the two films, and PET-MAD relaxed them, and then, with every mass set to 25 u, melted the middle of the stack at 5000 K, held it at 3200 K for 4.5 ps, cooled it to 1400 K in 9 ps and then to 100 K, and relaxed it. r²SCAN at 500 eV (PAW, Γ point, dipole correction) then relaxed it for up to 12 steps, towards 0.12 eV/Å. Atoms tagged 0 stayed where the potentials put them, and those tagged 2 moved as one body. The undoped stacks' and crystalline oxides' values were calculated beforehand in the DFT code, with the same PAW files. A threshold shift is the vacuum step of a blank, which is the same stack with a layer of HfO₂, less this stack's. The blank's layer has as many cations as this one. What HSE06 adds to the blank is taken from a blank with eight. No cell was tested for whether bonds still join the silica to the hafnia.", "check_against_measurements": "At this dose the method failed its check. With La, Al and Y, mean shifts from the blank were 0.165 V off, where predicting no shift gives 0.166, though the three came out in the measured order. From the stack with no layer, which wasn't the check's zero, they were 0.05 V off. The measured values were interpolated or scaled from other doses, and the other elements and quantities are unchecked at this one. No measured shift was compared for Pa. Measured with Ta alone, in other stacks: about +0.1 V from a cap of unknown dose (Sato et al., VLSI Symposium 2008).", "limits": "There is no silicon channel, gate metal or fixed charge, and the layer was put at the interface by hand. The potentials have no explicit long-range electrostatics. PET-MAD's energies favour large dipoles more than r²SCAN's do, so it probably exaggerates differences between layers. The slab's free faces can set its gap. The melt's height is fixed by an assumed volume for each oxide, which the added thickness mostly repeats.", "note": "This is one small glass. Its step scatters from glass to glass by 0.6 to 1.2 V, depending on the layer, so only the mean of many is a prediction. A state's shares are as the DFT code divides it among the atoms, and another division would give other shares.", "zero_of_the_shifts": "The blank only adds HfO₂ to HfO₂, which should shift nothing, yet its vacuum step lies 0.21 ± 0.05 V from that of the stack with no layer, for an unknown cause. So the zero of these shifts is unsure by about that much, and those from the blank were mostly more negative than the measured ones.", "threshold_shift_of_all_cells_V": {"mean": -0.216, "standard_error": 0.064, "cells": 125, "mean_from_the_stack_with_no_layer": -0.003}, "r2SCAN": {"vacuum_step_hafnia_less_silica_eV": -1.266, "slab_gap_eV": 3.017, "highest_filled_state_shares": {"O": 0.95, "Si": 0.0, "Hf": 0.05, "Pa": 0.0, "Ta": 0.0}, "lowest_empty_state_shares": {"O": 0.09, "Si": 0.0, "Hf": 0.0, "Pa": 0.91, "Ta": 0.0}, "threshold_shift_V": -1.051, "largest_force_left_eV_per_angstrom": 0.085, "dopants": {"Pa": {"effective_coordination_number": 4.67, "oxygen_bond_angstrom": 2.137, "share_of_its_oxygens_on_Si": 0.0, "share_of_its_oxygens_on_Hf": 0.9}, "Ta": {"effective_coordination_number": 3.83, "oxygen_bond_angstrom": 1.859, "share_of_its_oxygens_on_Si": 0.0, "share_of_its_oxygens_on_Hf": 0.71}}, "Si_O_Si_bridges": 46, "oxygens_on_one_Si": 4, "O_O_bonds": 0}, "structure_from_the_learned_potentials": {"cell_angstrom": [10.5, 10.5, 28.0], "elements": "O O Si O Si O O O O O Si Si O O O O O O O Si O O Si O O O O O Si O O O O Si O Si O Si O O Si O O O Si O O O Si O Si Si Si Si Si O O O O O O O O O Si Si Si Si O Si O Si Hf O O O Hf Hf O O O O O O Hf Hf O O O O O O O O O O O O O O O Hf Hf O O Hf Hf O O Hf Hf O O O Hf O O Hf Hf Hf O Hf O O O O O Hf O O Hf Hf O Hf O O O O Hf Hf O O Hf Hf Pa Ta O O O O Ta Pa O O O O O O", "tags": "00010011011110000011101100110101000001010110010010111111110011111000000011221221212122212111122122222211211112222122112211212112221121111212111211111111111111", "positions_angstrom": [[3.497, 2.172, 6.166], [4.709, 10.22, 8.493], [0.591, 2.062, 8.528], [7.437, 2.564, 9.205], [2.102, 1.363, 6.176], [1.678, 7.81, 5.068], [0.757, 1.966, 10.11], [2.897, 3.461, 10.277], [9.574, 1.588, 8.184], [8.589, 0.518, 10.427], [6.846, 3.989, 9.637], [9.339, 5.14, 11.281], [5.54, 3.854, 10.577], [1.025, 2.388, 5.511], [9.637, 4.157, 6.259], [4.038, 8.484, 5.72], [7.383, 0.137, 8.135], [5.687, 0.768, 6.326], [4.762, 8.105, 10.726], [4.05, 4.378, 10.963], [10.213, 5.906, 10.132], [10.448, 8.305, 8.801], [4.568, 0.993, 9.485], [7.968, 4.668, 10.58], [1.365, 6.654, 7.449], [8.922, 6.267, 7.88], [8.254, 7.628, 10.162], [2.33, 7.85, 9.721], [2.509, 8.99, 5.826], [2.748, 10.292, 17.0], [2.26, 10.498, 5.301], [3.165, 0.956, 10.322], [4.19, 7.248, 8.097], [8.236, 1.189, 9.003], [9.948, 6.637, 5.533], [6.011, 10.142, 7.467], [7.526, 5.428, 5.839], [3.846, 7.272, 9.69], [5.747, 3.474, 6.241], [5.186, 9.624, 12.733], [4.978, 2.168, 6.781], [4.129, 0.446, 19.192], [10.062, 3.871, 11.986], [4.911, 2.234, 8.424], [9.001, 5.64, 6.388], [6.639, 7.428, 12.444], [5.216, 6.1, 6.201], [1.629, 1.094, 7.725], [0.091, 2.58, 12.844], [0.963, 3.523, 7.888], [5.087, 8.05, 12.336], [9.455, 7.044, 9.199], [5.636, 0.608, 12.262], [2.187, 2.147, 10.839], [8.133, 7.683, 11.802], [3.866, 5.785, 10.247], [4.94, 5.416, 19.303], [1.694, 2.255, 12.409], [6.573, 4.87, 8.294], [2.074, 9.091, 7.379], [7.209, 0.807, 12.73], [5.682, 0.818, 10.647], [9.803, 1.148, 12.641], [4.715, 1.696, 12.962], [8.585, 0.261, 12.014], [6.244, 4.941, 6.687], [4.938, 7.596, 6.729], [1.471, 7.997, 8.374], [6.199, 8.6, 7.001], [1.042, 6.544, 5.85], [1.518, 5.007, 5.566], [0.704, 3.779, 6.286], [10.254, 8.79, 18.882], [2.513, 2.917, 17.522], [6.43, 6.639, 21.117], [9.93, 4.116, 20.927], [6.818, 3.705, 18.817], [8.179, 5.523, 21.409], [8.175, 9.402, 22.862], [0.266, 8.995, 14.446], [6.429, 4.114, 20.925], [7.523, 3.418, 14.473], [2.929, 6.638, 21.118], [7.021, 8.118, 17.373], [4.678, 5.524, 21.409], [1.178, 0.276, 21.394], [8.182, 6.964, 22.929], [2.376, 1.737, 15.117], [9.928, 1.395, 21.109], [4.116, 7.195, 13.278], [6.719, 5.091, 17.093], [9.659, 7.119, 17.907], [7.87, 0.199, 15.539], [4.676, 9.403, 22.866], [4.679, 6.963, 22.932], [1.398, 5.287, 19.269], [6.426, 9.367, 20.913], [4.677, 4.15, 22.878], [9.929, 6.641, 21.107], [4.677, 1.708, 22.923], [9.929, 9.37, 20.911], [6.43, 8.113, 22.499], [3.754, 3.041, 14.107], [1.886, 7.248, 15.519], [2.929, 9.364, 20.912], [10.053, 5.24, 18.521], [9.826, 1.604, 18.7], [0.825, 0.228, 19.24], [5.342, 6.988, 15.666], [1.178, 5.524, 21.407], [9.929, 8.111, 22.494], [1.18, 4.15, 22.88], [1.178, 1.707, 22.925], [8.591, 10.313, 18.648], [2.929, 8.113, 22.5], [2.928, 1.39, 21.107], [3.657, 5.676, 17.12], [3.475, 6.203, 15.014], [9.929, 2.857, 22.507], [6.428, 2.856, 22.505], [5.818, 0.268, 17.271], [0.977, 3.364, 16.101], [8.177, 4.149, 22.881], [4.887, 3.0, 18.492], [2.927, 4.114, 20.924], [4.48, 8.149, 18.554], [0.149, 5.25, 16.477], [4.677, 0.274, 21.393], [1.174, 6.962, 22.929], [6.428, 1.391, 21.111], [4.038, 1.441, 17.453], [2.994, 9.292, 18.79], [8.178, 1.708, 22.927], [10.429, 7.301, 15.913], [1.476, 8.038, 19.047], [10.371, 3.349, 17.999], [8.588, 6.706, 15.136], [1.177, 9.402, 22.865], [3.229, 4.444, 18.668], [8.178, 0.277, 21.394], [8.172, 5.211, 19.303], [8.152, 2.35, 19.457], [5.422, 6.688, 17.713], [2.928, 2.856, 22.503], [1.047, 10.486, 15.454], [7.375, 9.882, 17.211], [8.938, 6.341, 12.344], [5.067, 2.103, 15.617], [2.41, 4.404, 14.969], [8.68, 9.148, 12.268], [6.964, 1.97, 15.468], [6.906, 5.574, 14.962], [0.023, 1.35, 16.692], [7.488, 2.545, 17.077], [0.007, 2.881, 14.406], [10.393, 9.19, 16.88], [3.761, 4.295, 12.521], [5.061, 4.61, 14.691]]}, "structure_after_r2SCAN": {"cell_angstrom": [10.5, 10.5, 28.0], "elements": "O O Si O Si O O O O O Si Si O O O O O O O Si O O Si O O O O O Si O O O O Si O Si O Si O O Si O O O Si O O O Si O Si Si Si Si Si O O O O O O O O O Si Si Si Si O Si O Si Hf O O O Hf Hf O O O O O O Hf Hf O O O O O O O O O O O O O O O Hf Hf O O Hf Hf O O Hf Hf O O O Hf O O Hf Hf Hf O Hf O O O O O Hf O O Hf Hf O Hf O O O O Hf Hf O O Hf Hf Pa Ta O O O O Ta Pa O O O O O O", "tags": "00010011011110000011101100110101000001010110010010111111110011111000000011221221212122212111122122222211211112222122112211212112221121111212111211111111111111", "positions_angstrom": [[3.497, 2.172, 6.166], [4.709, 10.22, 8.493], [0.591, 2.062, 8.528], [7.461, 2.58, 9.182], [2.102, 1.363, 6.176], [1.678, 7.81, 5.068], [0.814, 1.996, 10.096], [2.943, 3.534, 10.284], [9.574, 1.588, 8.184], [8.668, 0.582, 10.434], [6.893, 4.003, 9.629], [9.379, 5.201, 11.27], [5.588, 3.876, 10.553], [1.025, 2.388, 5.511], [9.637, 4.157, 6.259], [4.038, 8.484, 5.72], [7.383, 0.137, 8.135], [5.687, 0.768, 6.326], [4.83, 8.242, 10.645], [4.118, 4.452, 10.92], [10.233, 5.977, 10.126], [10.448, 8.305, 8.801], [4.614, 1.003, 9.487], [8.021, 4.686, 10.572], [1.365, 6.654, 7.449], [8.922, 6.267, 7.88], [8.284, 7.717, 10.121], [2.346, 7.88, 9.719], [2.509, 8.99, 5.826], [3.61, 10.818, 16.893], [2.26, 10.498, 5.301], [3.235, 1.006, 10.348], [4.19, 7.248, 8.097], [8.236, 1.189, 9.003], [9.948, 6.637, 5.533], [6.011, 10.142, 7.467], [7.526, 5.428, 5.839], [3.879, 7.35, 9.684], [5.747, 3.474, 6.241], [5.196, 9.838, 12.681], [4.978, 2.168, 6.781], [5.043, 0.939, 19.104], [10.184, 4.012, 11.987], [4.911, 2.234, 8.424], [9.001, 5.64, 6.388], [6.773, 7.73, 12.381], [5.216, 6.1, 6.201], [1.629, 1.094, 7.725], [0.257, 2.757, 12.88], [0.963, 3.523, 7.888], [5.21, 8.28, 12.235], [9.457, 7.069, 9.173], [5.779, 0.78, 12.23], [2.242, 2.201, 10.823], [8.264, 7.858, 11.744], [3.958, 5.871, 10.238], [5.812, 5.953, 19.172], [1.767, 2.289, 12.37], [6.573, 4.87, 8.294], [2.074, 9.091, 7.379], [7.345, 0.864, 12.723], [5.782, 0.884, 10.603], [9.852, 1.39, 12.695], [4.956, 1.939, 12.915], [8.753, 0.393, 12.029], [6.244, 4.941, 6.687], [4.938, 7.596, 6.729], [1.471, 7.997, 8.374], [6.199, 8.6, 7.001], [1.042, 6.544, 5.85], [1.518, 5.007, 5.566], [0.704, 3.779, 6.286], [11.133, 9.226, 18.828], [3.374, 3.402, 17.42], [7.335, 7.203, 20.994], [10.835, 4.68, 20.804], [7.684, 4.234, 18.681], [9.085, 6.088, 21.286], [9.081, 9.967, 22.74], [0.892, 9.45, 14.396], [7.335, 4.678, 20.802], [8.072, 3.77, 14.251], [3.835, 7.202, 20.996], [7.827, 8.608, 17.189], [5.584, 6.088, 21.286], [2.083, 0.84, 21.272], [9.088, 7.528, 22.806], [2.932, 2.22, 14.996], [10.834, 1.959, 20.986], [4.289, 7.424, 13.196], [7.469, 5.588, 16.899], [10.494, 7.574, 17.865], [8.687, 0.646, 15.441], [5.582, 9.968, 22.744], [5.585, 7.527, 22.809], [2.262, 5.806, 19.149], [7.332, 9.931, 20.79], [5.583, 4.714, 22.755], [10.835, 7.205, 20.984], [5.583, 2.272, 22.801], [10.835, 9.934, 20.788], [7.336, 8.677, 22.376], [4.372, 3.445, 14.103], [2.532, 7.738, 15.545], [3.835, 9.928, 20.79], [10.918, 5.667, 18.421], [10.724, 2.033, 18.588], [1.765, 0.712, 19.138], [6.047, 7.398, 15.48], [2.084, 6.088, 21.285], [10.835, 8.676, 22.371], [2.085, 4.714, 22.757], [2.084, 2.271, 22.803], [9.467, 10.766, 18.569], [3.835, 8.677, 22.377], [3.834, 1.955, 20.984], [4.43, 6.182, 17.069], [4.075, 6.601, 15.038], [10.835, 3.421, 22.384], [7.334, 3.421, 22.382], [6.741, 0.863, 17.185], [1.634, 3.71, 15.988], [9.083, 4.714, 22.758], [5.751, 3.519, 18.426], [3.833, 4.678, 20.801], [5.317, 8.686, 18.369], [0.81, 5.665, 16.374], [5.583, 0.839, 21.27], [2.08, 7.527, 22.806], [7.334, 1.955, 20.988], [4.895, 1.974, 17.416], [3.845, 9.823, 18.695], [9.084, 2.272, 22.804], [11.068, 7.724, 15.839], [2.364, 8.532, 18.995], [11.318, 3.773, 17.95], [9.258, 7.077, 15.0], [2.083, 9.967, 22.743], [4.076, 4.925, 18.584], [9.084, 0.842, 21.271], [9.028, 5.721, 19.161], [9.039, 2.861, 19.26], [6.225, 7.191, 17.549], [3.834, 3.421, 22.38], [1.904, 10.797, 15.409], [8.244, 10.364, 17.126], [8.926, 6.428, 12.316], [5.778, 2.53, 15.518], [3.057, 4.83, 14.995], [8.934, 9.263, 12.237], [7.686, 2.365, 15.381], [7.566, 5.973, 14.751], [0.834, 1.728, 16.608], [8.278, 3.118, 16.887], [0.424, 3.219, 14.402], [11.243, 9.621, 16.831], [3.912, 4.456, 12.486], [5.675, 5.073, 14.458]]}, "run_times": ["melt and quench of 2 cells with the learned potential PET-MAD, 64 runs (158 atoms): 1,996 to 6,061 s each on 4 vCPUs (AMD EPYC, Intel Xeon).", "r²SCAN relaxation, 128 runs (158 atoms): 222 to 3,724 s each on 16 vCPUs (AMD EPYC, Intel Xeon).", "HSE06 single point, 4 runs (158 atoms): 370 to 707 s each on 16 vCPUs (AMD EPYC, Intel Xeon)."]}